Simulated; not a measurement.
{"formula": "SbAs", "space_group": "R3m", "property": "relaxed structure and ground state", "method": {"name": "PBE", "program": "dft", "in_general": "The crystal is relaxed with density functional theory in a plane-wave PAW code, using PBE, a GGA functional, with spin. DFT starts from a learned potential's guess (PET-MAD or PET-OMat) where that lies near the starting structure, and from the starting structure too where the guess goes far. A few collinear magnetic orders are tried wherever a moment survives, and the relaxation keeps the starting symmetry unless such an order lowers it. All this is at 0 K, for perfectly ordered crystals, without zero-point energy, spin–orbit coupling, a Hubbard U or long-range dispersion forces.", "caveats": ["SbAs is usually described with Sb and As sharing the one site of arsenic's structure. This is an ordered model of it, in R3m."]}, "structure": {"cell": {"a": 4.109, "c": 10.972}, "sites": [["Sb", "3a", 0, 0, 0.232], ["As", "3a", 0, 0, 0.7709]], "relaxed_in": "PBE", "starting_structure": "a guess, made by ordering Sb and As on the sites of arsenic's structure, in the cell of an entry of the Crystallography Open Database", "before_relaxation": {"space_group": "R3m", "cell": {"a": 4.025, "c": 10.837}, "sites": [["Sb", "3a", 0, 0, 0.232], ["As", "3a", 0, 0, 0.768]]}}, "values": {"volume_Å3_per_atom": 26.73, "density_g_per_cm3": 6.11, "formation_energy_eV_per_atom": -0.011, "band_gap_eV": 0.0, "magnetic_order": "none"}, "notes_on_the_results": {"notes": ["Relaxed SbAs: space group R3m, 2 atoms in the primitive cell, 26.73 Å³ per atom, 6.11 g/cm³", "Neighbours: Sb has 6 As (3 at 2.76 and 3 at 3.27 Å). As has 6 Sb (3 at 2.76 and 3 at 3.27 Å).", "The strongest bonds, judged by their lengths, form layers, and the shortest contact between those is Sb–As at 3.27 Å. The longer bonds between the layers would make it count as three-dimensional if all were about 0.1 Å shorter, so calling it layered says little about how firmly the layers hold.", "Formation energy: −0.011 eV per atom, from rhombohedral Sb (space group R-3m) and grey As (space group R-3m).", "Magnetism: no moments survive from a start with parallel spins.", "Band gap (PBE): none, as the valence and conduction bands overlap, by at least 0.44 eV. The density of states at the Fermi level, averaged over about 0.1 eV, is 0.10 per eV per atom."]}, "run_times": {"this_calculation": ["The learned potential PET-MAD, first guess at the structure, which DFT may not use (2 atoms): 29 s on 4 vCPUs (AMD EPYC).", "PBE single point, 3 runs (2 atoms): from 3 s (6×6×6 k-mesh, spin-polarised, light settings) to 5 s (196 k-points, spin-polarised) on 4 vCPUs (AMD EPYC), summing to 11 s.", "PBE relaxation, 2 runs (2 atoms): 9 s (7×7×7 k-mesh, 7 steps) and 10 s (9×9×9 k-mesh, 6 steps) on 4 vCPUs (AMD EPYC).", "PBE single point with band energies, 4 runs (2 atoms, 432 k-points): from 3 s (bands at 60 k-points) to 11 s (bands at 1,488 k-points) on 4 vCPUs (AMD EPYC), summing to 23 s.", "Together these used 5.5 vCPU-minutes."]}}